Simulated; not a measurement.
{"formula": "BaTaSbS6", "space_group": "P312", "property": "spin–orbit splittings at the band edges", "method": {"name": "r²SCAN with spin–orbit coupling", "program": "dft", "known_error": "In our tests on 11 semiconductors with no atom heavier than tellurium, r²SCAN's split-off energies were typically 5% under the measured ones (in Carrier and Wei, arXiv:cond-mat/0403409), while its gaps are usually too narrow, and its spin splittings have had only one test against measurement (Sakano et al., arXiv:1205.3005)."}, "notes": ["The bands, and so the gap, were made self-consistent with spin–orbit coupling, with no atom moved.", "Coordinates of k are in the reciprocal axes of the conventional cell."], "caution": "Some of these results are doubtful; see the notes after them.", "structure": {"cell": {"a": 6.476, "c": 6.702}, "sites": [["Ba", "1a", 0, 0, 0], ["Ta", "1d", "1/3", "2/3", 0.5], ["Sb", "1f", "2/3", "1/3", 0.5], ["S", "6l", 0.0081, 0.3941, 0.7165]], "relaxed_in": "r²SCAN+rVV10", "starting_structure": "a calculated one from the Alexandria database"}, "values": {"r²SCAN_gap_without_the_coupling_eV": 0.51, "r²SCAN_gap_with_the_coupling_eV": 0.48, "valence_top_at": "near k = (0, 0, 0.42)", "conduction_bottom_at": "Γ", "valence_spin_splitting_meV": 46, "valence_spin_splitting_coefficient_α_eV_Å": 0.31, "conduction_spin_splitting_meV": 0, "conduction_spin_splitting_coefficient_α_eV_Å": 0.06}, "ground_state": {"method": "r²SCAN+rVV10", "program": "dft", "energy_above_hull_meV_per_atom": 97, "magnetic_order": "none"}, "notes_on_the_results": {"notes": ["r²SCAN's gap with the coupling, 0.48 eV, is well under HSE06's with spin–orbit coupling, 0.89, which can make the spin splittings many times too large.", "Without the coupling, neither edge is a threefold level that lies clear of the other bands, so no split-off energy is given.", "Spins at the valence edge: the band's two branches lie 46 meV apart. The edge lies 0.078 Å⁻¹ from A, where time reversal makes them meet, and 15 meV higher than the band there. Near A they part by 2αk, with a linear coefficient α of 0.31 eV Å along [0 0 1] and next to nothing across it. The spins keep mostly to one axis, along [0 0 1]. Their component along it makes up 100% of their squared length, with each direction of k weighted by its splitting squared. Rashba's pattern makes up 0% of the spins' squared length, with the same weights.", "Spins at the conduction edge: the band's two branches lie within 1 meV of each other. Near Γ they part by 2αk, with a linear coefficient α of 0.06 eV Å across [0 0 1] and next to nothing along it. The spins point towards the point or away from it, in a radial pattern. Their component along any one axis makes up at most 50% of their squared length, with each direction of k weighted by its splitting squared. Rashba's pattern makes up 0% of the spins' squared length, with the same weights.", "The remaining notes are on the crystal's structure and ground state.", "In r²SCAN+rVV10, a gap as narrow as this crystal's is often half the real one, or less."]}, "run_times": {"this_property": ["r²SCAN single point, 2 runs (9 atoms): 7 s (4×4×4 k-mesh) and 14 s (192 k-points) on 4 vCPUs (AMD EPYC).", "r²SCAN single point with band energies (9 atoms, 5×5×5 k-mesh, bands at 95 k-points): 10 s on 16 vCPUs (AMD EPYC).", "r²SCAN single point with band energies, 2 runs (9 atoms, 5×5×5 k-mesh): 9 s (bands at 6 k-points) and 13 s (bands at 9 k-points) on 4 vCPUs (AMD EPYC).", "r²SCAN+SOC single point with band energies (9 atoms, 81 k-points, with a search for the band edges over many further k-points): 24 s on 16 vCPUs (AMD EPYC).", "Together these used 12 vCPU-minutes."]}}